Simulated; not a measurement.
{"property": "core-level binding energies and their shifts (XPS)", "surface": "hydroxylated α-Al₂O₃(0001), with 15.3 bridging OH per nm²", "species": "Hf(OEt)4 (tetraethoxohafnium), adsorbed whole. Its Hf is bonded to 1 O of the surface. It accepts 5 hydrogen bonds.", "structure_from": "r²SCAN+rVV10 in our DFT code relaxed it, after a search with a learned potential. It's the lowest structure found in which the adsorbate stays whole, and its reactions, which may lead lower, weren't searched for. In that functional it lies at -2.02 eV from the clean slab and the free adsorbate.", "series": ["Core levels after adsorption of compounds of Hf on hydroxylated α-Al₂O₃(0001), with 15.3 bridging OH per nm², changing the ligands", "Core levels after adsorption of the compounds M(OEt)4 on hydroxylated α-Al₂O₃(0001), with 15.3 bridging OH per nm², changing the central atom M", "Core levels after adsorption of Hf(OEt)4 on hydroxylated crystalline oxides, changing the oxide", "Core levels after adsorption of Hf(OEt)4 on the metals, nitrides and oxides that meet in selective deposition, changing the surface"], "slab": "The slab was cut from the bulk crystal, with 4 Al–O₃–Al layers, of which the lowest is held. Each outer Al was replaced by three H. Its back is bare and relaxed. Here its cell has 49 Al, 88 O, 41 H, Hf and 8 C in all, on 1.37 nm², which makes 0.73 of the added species per nm².", "definition": "A binding energy is the energy that takes one electron out of that atom's core shell, with the other electrons relaxed and the nuclei held, as in the main line of an X-ray photoelectron spectrum (XPS). It counts from the clean face's vacuum level, with the substrate's own lines held where they are on the clean face, as spectra are aligned in practice. A measured spectrum counts from the sample's Fermi level, and so lies several eV lower, so it's the distances between the lines here, the substrate's included, that compare with one. A shift is this line less the other, so that a positive one is a higher binding energy. Its initial-state part is the change in the depth of the shell's Kohn–Sham level without a hole, and its final-state part is the rest, which is negative where the hole is better screened. Satellites, multiplets and vibrations are left out.", "method": "Plane-wave PAW DFT in VASP 6.6.1, in r²SCAN, HSE06 and PBEsol, all on that one structure, with a cutoff of 450 eV, real-space projectors, Gaussian smearing of 0.05 eV, the Γ point, and the Coulomb kernel cut off across the vacuum. The PAW files are Al_GW, O, H, Hf_sv_GW and C. Each energy is the difference of two self-consistent total energies, with and without the hole (ΔSCF). The hole is spherical and has no spin, and the rest of the core is frozen. The runs have no spin. The electron leaves the slab. Our own classical correction turns the thin slab, with a hole in every cell, into a thick solid with one hole. It treats the hole as a charge in a layered dielectric (after Komsa and Pasquarello, Phys. Rev. Lett. 110, 095505, 2013), whose permittivity is the slab's own answer to a field in r²SCAN. With a hole the bands' fillings are held, with few or no empty bands, so VASP's warnings of too few bands and of their order are expected. The energy is minimised until a step gains under 3 meV, or for at most 16 steps (twice, if those still gain over 30), in PBEsol from the ground state's orbitals, and then in each other functional from the last one's. That aims at the state which grows out of the ground state, though where the hole pulls an empty level down, electrons can drift into it. Charges are Bader's, from critic2, and count the hole's own. They're only a rough guide to a shift, since a hole makes its atom's basin swell, and the border between two atoms of one element moves easily. So a species' gain of Bader electrons overstates what the hole draws from the slab, most of all where its atom is bonded to the surface. A bond here is a distance within about 0.4 Å of the sum of two covalent radii.", "scale": "The calculation gives only differences, so each functional is made to match one measured line of each element, which no shift depends on: Hf 4f7/2 at 14.2 eV from the Fermi level in hafnium (as given by the X-Ray Data Booklet), with HSE06 made to match r²SCAN on HfCl4 gas instead; O 1s at 539.9 eV in H2O gas (as given by Ozaki et al., 2016); C 1s at 290.84 eV in CH4 gas (as given by Wang and Chong, 2025); Al 2p3/2 at 72.7 eV from the Fermi level in aluminium (as given by Preobrajenski et al., 2021), with HSE06 made to match r²SCAN on AlCl3 gas instead. ", "known_errors": "Our lab check was on OH, water and small molecules on oxides, half of them on TiO₂. r²SCAN missed 14 measured shifts between two lines of one element in one sample by 0.30 eV on average, or 11% of their mean size (HSE06 by 0.31 eV and PBEsol by 0.29 eV), and by 1.1 at most, and had the right sign in 14 of the 14 of 0.2 eV or more. It missed 4 distances between lines of unlike elements by 0.34 eV on average, or 0.16% (HSE06 by 0.26 eV and PBEsol by 0.53 eV), and by 0.5 at most. That met our own marks. It had no case like this one, with such a species on this sort of substrate, so these values' errors may be larger. A transition metal's own line in a compound is less sure: r²SCAN missed 6 measured shifts of Ti, Cr, Fe and Co between gases by 0.45 eV on average, or 18% (HSE06 by 0.30 eV). The scale of Hf and Al is set in a metallic crystal, and carries over to other materials less well. On such scales r²SCAN's binding energies of gases were off from measurements by -0.1 to +0.1 eV for Sn, -1.2 to -0.3 eV for Ti, -1.1 to -0.3 eV for Cr, +0.3 to +0.4 eV for Fe and +0.2 to +0.9 eV for Co (at most 0.3%), and no other element was tested. A distance between such a line and another element's has that error too, and shifts between like compounds should be surer. On the molecules by which we chose the PAW files, r²SCAN's shifts differed on average from those of all-electron PySCF, whose whole core relaxes, by 0.04 eV for Hf (2%; 3 molecules; 0.25 eV in the final-state part alone), 0.03 eV for O (2%; 8 molecules; 0.05 eV in the final-state part alone), 0.05 eV for C (1%; 10 molecules; 0.03 eV in the final-state part alone) and 0.15 eV for Al (6%; 6 molecules; 0.09 eV in the final-state part alone). In tests on a few insulators and semiconductors, a line moved by 0.03 eV on average and 0.16 at most with the holes twice as far apart, at the same coverage (21 holes, in PBEsol); by 0.03 eV on average and 0.10 at most with a thicker slab (9 holes, in PBEsol); by 0.01 eV on average and 0.08 at most with a finer k-mesh (15 holes, in PBEsol); by 0.03 eV on average and 0.13 at most with a cutoff of 600 eV and exact projectors (9 holes, in r²SCAN). Between our thin slabs of one compound, the distance of the substrate's own lines from each other varies by up to about 0.4 eV (0.7 in SrTiO₃). No shift of a surface species from a free molecule was checked against measurements, and such a one also has the error of the face's vacuum level. The lines are for this coverage, and include the field of the species in the other cells. In three PBEsol tests outside metals, a quarter of the coverage moved a line by 0.14 to 0.37 eV, or 14 to 27% of the species' change to the vacuum level. A line also depends on its structure: bonds 0.02 Å shorter moved one molecule's Hf 4f by 0.22 eV.", "substrate": {"about": "Its own lines are of a hole on one atom near the clean slab's middle, which is only 4 Å under its outermost atoms, moved by their initial-state shifts to the mean of that element's atoms there.", "binding_energy_eV": {"Al 2p3/2": {"r²SCAN": 77.52, "HSE06": 77.42, "PBEsol": 77.28}, "O 1s": {"r²SCAN": 534.24, "HSE06": 534.16, "PBEsol": 534.34}}, "standard_deviation_of_those_atoms'_levels_in_r²SCAN_eV": {"Al": 0.13, "O": 0.04}, "electronic_permittivity_in_the_slab's_middle_in_r²SCAN": 3.1, "change_of_the_vacuum_level_from_the_clean_face's_in_r²SCAN_eV": -0.2}, "lines": [{"line": "Hf 4f7/2", "atom": "Hf1", "which_is": "Hf in Hf(OEt)4, bonded to 4 O, and to O of the surface", "atoms_like_it_with_itself": 1, "bond_lengths_ang": {"O": [1.93, 1.97, 1.98, 2.0], "surface O": [2.28]}, "height_over_the_clean_face's_outermost_heavy_atom_ang": 2.5, "binding_energy_eV": {"r²SCAN": 20.87, "HSE06": 20.87, "PBEsol": 20.53}, "shifts": [{"from": "free Hf(OEt)4's Hf bonded to 4 O", "eV": {"r²SCAN": -0.49, "HSE06": -0.5, "PBEsol": -0.5}, "initial-state_part_in_r²SCAN_eV": 0.35, "final-state_part_in_r²SCAN_eV": -0.84}], "in_r²SCAN": {"bader_charge_without_and_with_the_hole_e": [2.6, 2.73], "species'_gain_of_bader_electrons_with_the_hole": 0.16, "correction_for_the_hole's_images_already_included_eV": 2.65}}, {"line": "O 1s", "atom": "O2", "which_is": "O in Hf(OEt)4, bonded to C and Hf", "atoms_like_it_with_itself": 4, "bond_lengths_ang": {"C": [1.41], "Hf": [1.97]}, "hydrogen_bonds": ["accepted from O, 1.84 Å from the H"], "height_over_the_clean_face's_outermost_heavy_atom_ang": 2.3, "binding_energy_eV": {"r²SCAN": 535.79, "HSE06": 535.75, "PBEsol": 535.93}, "shifts": [{"from": "the substrate's own line", "eV": {"r²SCAN": 1.55, "HSE06": 1.6, "PBEsol": 1.59}, "initial-state_part_in_r²SCAN_eV": 1.54, "final-state_part_in_r²SCAN_eV": 0.01}, {"from": "free Hf(OEt)4's O bonded to C and Hf (the mean of 4 such atoms, at 536.63 eV in r²SCAN, which lie from 536.56 to 536.74)", "eV": {"r²SCAN": -0.83, "HSE06": -0.86, "PBEsol": -0.81}, "initial-state_part_in_r²SCAN_eV": 0.05, "final-state_part_in_r²SCAN_eV": -0.88}], "in_r²SCAN": {"bader_charge_without_and_with_the_hole_e": [-1.23, -0.72], "species'_gain_of_bader_electrons_with_the_hole": 0.1, "range_of_the_like_atoms'_initial-state_shifts_from_this_one_eV": [-0.06, 0.12], "correction_for_the_hole's_images_already_included_eV": 2.61}}, {"line": "C 1s", "atom": "C3", "which_is": "C in Hf(OEt)4, bonded to 2 H, O and C", "atoms_like_it_with_itself": 4, "bond_lengths_ang": {"H": [1.1, 1.1], "O": [1.41], "C": [1.52]}, "height_over_the_clean_face's_outermost_heavy_atom_ang": 3.1, "binding_energy_eV": {"r²SCAN": 290.94, "HSE06": 290.96, "PBEsol": 290.92}, "shifts": [{"from": "free Hf(OEt)4's C bonded to 2 H, O and C", "eV": {"r²SCAN": -0.91, "HSE06": -0.93, "PBEsol": -0.93}, "initial-state_part_in_r²SCAN_eV": -0.05, "final-state_part_in_r²SCAN_eV": -0.86}], "in_r²SCAN": {"bader_charge_without_and_with_the_hole_e": [0.54, -0.53], "species'_gain_of_bader_electrons_with_the_hole": 0.08, "range_of_the_like_atoms'_initial-state_shifts_from_this_one_eV": [-0.02, 0.23], "correction_for_the_hole's_images_already_included_eV": 2.66}}, {"line": "C 1s", "atom": "C4", "which_is": "C in Hf(OEt)4, bonded to 3 H and C", "atoms_like_it_with_itself": 4, "bond_lengths_ang": {"H": [1.09, 1.09, 1.09], "C": [1.52]}, "height_over_the_clean_face's_outermost_heavy_atom_ang": 3.5, "binding_energy_eV": {"r²SCAN": 289.54, "HSE06": 289.54, "PBEsol": 289.53}, "shifts": [{"from": "free Hf(OEt)4's C bonded to 3 H and C", "eV": {"r²SCAN": -0.84, "HSE06": -0.85, "PBEsol": -0.86}, "initial-state_part_in_r²SCAN_eV": 0.0, "final-state_part_in_r²SCAN_eV": -0.84}], "in_r²SCAN": {"bader_charge_without_and_with_the_hole_e": [-0.02, -1.11], "species'_gain_of_bader_electrons_with_the_hole": 0.07, "range_of_the_like_atoms'_initial-state_shifts_from_this_one_eV": [-0.03, 0.18], "correction_for_the_hole's_images_already_included_eV": 2.68}}, {"line": "O 1s", "atom": "O5", "which_is": "surface O bonded to H and 2 Al, and to Hf of the species", "atoms_like_it_with_itself": 1, "bond_lengths_ang": {"H": [0.98], "Al": [1.9, 2.19], "species Hf": [2.28]}, "hydrogen_bonds": ["donated to O, 1.95 Å from the H", "donated to O, 2.21 Å from the H"], "height_over_the_clean_face's_outermost_heavy_atom_ang": 0.2, "binding_energy_eV": {"r²SCAN": 536.08, "HSE06": 536.03, "PBEsol": 536.03}, "shifts": [{"from": "the substrate's own line", "eV": {"r²SCAN": 1.84, "HSE06": 1.87, "PBEsol": 1.69}, "initial-state_part_in_r²SCAN_eV": 1.55, "final-state_part_in_r²SCAN_eV": 0.29}], "in_r²SCAN": {"bader_charge_without_and_with_the_hole_e": [-1.49, -0.94], "correction_for_the_hole's_images_already_included_eV": 2.4}}], "agreement_of_the_functionals": {"shifts_whose_sign_they_agree_on": 6, "shifts_whose_sign_they_disagree_on": 0, "their_mean_span": "0.05 eV, or 5% of the shifts' mean size"}, "clean_face's_top_atoms'_binding_energies_in_r²SCAN_eV": ["O bonded to H and 2 Al, 0.0 Å deep: 535.89", "O bonded to 4 Al, 2.2 Å deep: 534.48"], "structure": {"about": "In Å, with z along the outward normal. The atoms with lines are numbered, and the rest of the species and the slab's nearest atoms follow.", "cell_ang": [[12.576, 0.0, 0.0], [-6.288, 10.891, 0.0], [0.0, 0.0, 25.0]], "atoms": ["Hf1 0.00 0.00 0.00", "O2 1.38 1.39 -0.16", "C3 2.00 2.35 0.68", "C4 1.03 3.48 1.00", "O5 0.01 0.03 -2.28", "H 1.53 4.26 1.59", "H 0.65 3.94 0.08", "H 0.18 3.11 1.57", "H 2.88 2.74 0.15", "H 2.33 1.87 1.60", "C 1.30 -0.42 3.87", "C 0.07 0.26 3.30", "O -0.02 0.07 1.92", "H 2.21 -0.02 3.41", "H 1.27 -1.50 3.69", "H 1.37 -0.26 4.95", "H 0.11 1.34 3.52", "H -0.83 -0.14 3.79", "C -3.19 2.44 0.75", "C -2.94 0.94 0.76", "O -1.90 0.61 -0.14", "H -2.29 2.98 1.05", "H -3.48 2.76 -0.25", "H -4.00 2.70 1.44", "H -3.85 0.42 0.45", "H -2.68 0.60 1.77", "C 2.61 -2.75 0.90", "C 1.11 -2.90 0.74", "O 0.59 -1.89 -0.09", "H 3.11 -2.80 -0.07", "H 2.85 -1.79 1.36", "H 3.02 -3.54 1.53", "H 0.88 -3.88 0.29", "H 0.62 -2.86 1.72", "H 0.79 0.60 -2.48", "H -2.51 -0.05 -1.63", "H 1.21 2.39 -1.70", "Al 0.31 -1.49 -3.39", "H -1.70 1.83 -1.60", "H -0.43 -2.76 -1.61", "H 1.91 -1.85 -1.62", "Al -1.53 0.61 -3.73", "H -3.84 2.25 -2.49", "H -3.41 4.64 -1.62", "H 2.95 0.36 -1.61", "H 2.16 4.88 -1.64", "H -2.17 6.43 -1.67", "O -1.72 2.06 -2.53", "O -2.64 -0.36 -2.54", "O 3.50 3.18 -2.46", "O 1.86 -1.95 -2.57", "O -3.55 4.30 -2.51", "O -4.59 1.63 -2.47", "O -1.06 -0.98 -4.59", "O -0.82 -2.58 -2.48", "O 1.42 -0.50 -4.60", "O 2.73 0.54 -2.53", "H -5.81 3.35 -1.65"]}, "run_times": ["the ground state of a slab in VASP, in PBEsol and then r²SCAN and then HSE06, with its answer to a field (187 atoms): 3,134 s on 16 vCPUs (AMD EPYC).", "a core hole of a slab in VASP, in PBEsol and then r²SCAN and then HSE06, 5 runs (187 atoms): 1,357 to 2,083 s each on 16 vCPUs (AMD EPYC, Intel Xeon)."]}